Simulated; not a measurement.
{"formula": "MnCrWO6", "space_group": "P-1", "property": "Bader charges", "method": {"name": "r²SCAN+U (U = 1.7 eV on Mn, 1 eV on Cr and 3 eV on W), with Bader's analysis of the density", "program": "our DFT code", "known_error": "In our tests on over 100 crystals, our DFT code's and VASP's mean charges of an element differed by 0.01 e in the median, and by about 0.3 e at most, in perchlorates, where our DFT code's match a calculation with all the electrons."}, "notes": ["Sites are numbered by element in the order of the structure's list, and are given only where an element's atoms differ by 0.05 e or more.", "A Bader charge is not an oxidation state: in a salt it's usually smaller, and in an alloy it also counts how the atoms share the space.", "Our own script averages the atoms' charges, and gives any maximum of the density on a bond between two like atoms of a non-metal or metalloid to those atoms.", "The values leave out spin–orbit coupling.", "The remaining notes are on the crystal's structure and ground state.", "In our tests on oxides, the gap in r²SCAN with a U missed measured ones by 0.5 eV on average, and was about as often too wide as too narrow.", "r²SCAN+U can choose the wrong magnetic order, or give one to a crystal that really has none.", "With a U, an order of the d orbitals can distort a crystal far more than it really does."], "caution": "The crystal's structure or ground state is in some doubt; see the notes after the results.", "values": {"mean_charges_e": {"Mn": 1.91, "Cr": 1.89, "W": 3.18, "O": -1.16}, "charges_of_unlike_sites_e": {"O1": -1.18, "O2": -1.18, "O3": -1.18, "O4": -1.18, "O5": -1.13, "O6": -1.13}, "mean_basin_volumes_Å3": {"Mn": 8.3, "Cr": 7.5, "W": 8.4, "O": 11.8}}, "structure": {"cell": {"a": 4.931, "b": 4.933, "c": 8.873, "alpha": 92.01, "beta": 92.41, "gamma": 118.11}, "sites": [["Mn", "1a", 0, 0, 0], ["Mn", "1b", 0, 0, 0.5], ["Cr", "2i", 0.3328, 0.666, 0.2502], ["W", "2i", 0.3358, 0.6631, 0.7497], ["O", "2i", 0.0028, 0.6643, 0.3712], ["O", "2i", 0.015, 0.6781, 0.868], ["O", "2i", 0.321, 0.9863, 0.6311], ["O", "2i", 0.3352, 0.9969, 0.1293], ["O", "2i", 0.3572, 0.3689, 0.8677], ["O", "2i", 0.3689, 0.3552, 0.368]], "relaxed_in": "r²SCAN+U (U = 1.7 eV on Mn, 1 eV on Cr and 3 eV on W)", "starting_structure": "a calculated one from the Alexandria database"}, "ground_state": {"method": "r²SCAN+U", "program": "our DFT code", "energy_above_hull_meV_per_atom": 76, "magnetic_order": "antiferromagnetic"}, "notes_on_the_results": {"notes": ["The remaining notes are on the crystal's structure and ground state.", "The crystal's structure is within 0.1 Å of space group C2/c.", "The crystal's relaxation began in space group P-31c with 18 atoms in the primitive cell, and didn't keep that symmetry.", "Against the structure on which the magnetic orders were first compared, the lowest one's relaxation strains the crystal by up to 4.4% and shifts atoms by up to 0.11 Å."]}, "run_times": {"this_property": ["Our DFT code, r²SCAN+U single point with Bader charges (36 atoms, 108 k-points, spin-polarised): 82 s on 16 vCPUs (AMD EPYC)."]}}